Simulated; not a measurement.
{"series": "Ti in the voids of amorphous Ta–N", "what_changes": "the share of N", "about": "These values are gathered from the members' own records, and the series may have further members that aren't given here. A pair of members is compared in the methods that have both. The methods disagree on it if two put it in opposite orders, each by more than any stated margin, and it's otherwise too close to tell if one is within that margin. Signs are counted likewise. A percentage is null where the mean size is within the margin. Agreement between methods doesn't show that they're right.", "quantities": [{"quantity": "the mean solution energy of an extra atom that was put into a void, against its element, in eV", "methods_and_checks": ["Plane-wave PAW DFT, on paths that a learned potential proposed, in cells of 100 to 120 atoms that learned potentials quenched. The other methods are single points on them, and PBEsol's and RPBE's are scaled to their own volumes. This missed its check. It rests on three loose measurements of Cu's activation energy, with a mark of 25% on average. The last probably includes the energy of solution, and our mean top over the element is 58% under it. We found no value that we could use for amorphous Ta–N, Ta–Si–N, Ti–Si–N, W–N or a carbide. In 32 scored cases in metallic glasses the same barrier was on average 53% off, and too low in all. So these single hops' barriers and rates shouldn't be taken for those of long-range diffusion. No solution energy was checked. Sites differ, so in nitrides and carbides a case's mean solution energy has a standard error of about 0.24 eV (34% of its typical size), and its mean barrier one of 0.23 eV (18%). In other hosts those are 0.16 eV (26%) and 0.18 eV (16%)."], "members": [{"member": "amorphous Ta₄N", "note": "In 1 of 6 places it took a host atom's site.", "r²SCAN": -0.64, "PBEsol": -0.69, "RPBE": -0.5}, {"member": "amorphous Ta₂N", "note": "Its record has doubts on 1 of 6 places.", "r²SCAN": -1.0, "PBEsol": -1.24, "RPBE": -0.86}, {"member": "amorphous TaN", "r²SCAN": -1.16, "PBEsol": -1.58, "RPBE": -0.86}, {"member": "amorphous Ta₄N₅", "note": "Its record has doubts on 4 of 6 places.", "PBEsol": -1.83, "RPBE": -1.16}]}, {"quantity": "the mean barrier of the lowest single hop that was found from where it came to rest, in eV", "methods_and_checks": ["Plane-wave PAW DFT, on paths that a learned potential proposed, in cells of 100 to 120 atoms that learned potentials quenched. The other methods are single points on them, and PBEsol's and RPBE's are scaled to their own volumes. This missed its check. It rests on three loose measurements of Cu's activation energy, with a mark of 25% on average. The last probably includes the energy of solution, and our mean top over the element is 58% under it. We found no value that we could use for amorphous Ta–N, Ta–Si–N, Ti–Si–N, W–N or a carbide. In 32 scored cases in metallic glasses the same barrier was on average 53% off, and too low in all. So these single hops' barriers and rates shouldn't be taken for those of long-range diffusion. No solution energy was checked. Sites differ, so in nitrides and carbides a case's mean solution energy has a standard error of about 0.24 eV (34% of its typical size), and its mean barrier one of 0.23 eV (18%). In other hosts those are 0.16 eV (26%) and 0.18 eV (16%)."], "members": [{"member": "amorphous Ta₄N", "note": "In 1 of 6 places it took a host atom's site.", "r²SCAN": 2.43, "PBEsol": 2.39, "RPBE": 2.2}, {"member": "amorphous Ta₂N", "note": "Its record has doubts on 1 of 6 places.", "r²SCAN": 1.62, "PBEsol": 1.64, "RPBE": 1.42}, {"member": "amorphous TaN", "r²SCAN": 1.78, "PBEsol": 1.74, "RPBE": 1.6}, {"member": "amorphous Ta₄N₅", "note": "Its record has doubts on 4 of 6 places.", "r²SCAN": 1.66, "RPBE": 1.51}]}, {"quantity": "the mean energy at that hop's top, against the guest's element, in eV", "methods_and_checks": ["Plane-wave PAW DFT, on paths that a learned potential proposed, in cells of 100 to 120 atoms that learned potentials quenched. The other methods are single points on them, and PBEsol's and RPBE's are scaled to their own volumes. This missed its check. It rests on three loose measurements of Cu's activation energy, with a mark of 25% on average. The last probably includes the energy of solution, and our mean top over the element is 58% under it. We found no value that we could use for amorphous Ta–N, Ta–Si–N, Ti–Si–N, W–N or a carbide. In 32 scored cases in metallic glasses the same barrier was on average 53% off, and too low in all. So these single hops' barriers and rates shouldn't be taken for those of long-range diffusion. No solution energy was checked. Sites differ, so in nitrides and carbides a case's mean solution energy has a standard error of about 0.24 eV (34% of its typical size), and its mean barrier one of 0.23 eV (18%). In other hosts those are 0.16 eV (26%) and 0.18 eV (16%)."], "members": [{"member": "amorphous Ta₄N", "note": "In 1 of 6 places it took a host atom's site.", "r²SCAN": 1.79, "PBEsol": 1.7, "RPBE": 1.7}, {"member": "amorphous Ta₂N", "note": "Its record has doubts on 1 of 6 places.", "r²SCAN": 0.62, "PBEsol": 0.4, "RPBE": 0.56}, {"member": "amorphous TaN", "r²SCAN": 0.62, "PBEsol": 0.16, "RPBE": 0.74}, {"member": "amorphous Ta₄N₅", "note": "Its record has doubts on 4 of 6 places.", "r²SCAN": 0.18, "PBEsol": -0.35, "RPBE": 0.35}], "agreement": {"margin": 0.05, "all methods": {"on_each_member's_sign": {"agree": 3, "disagree": 1}, "on_each_pair's_order": {"agree": 5, "disagree": 1}}, "PBEsol against r²SCAN": {"on_each_member's_sign": {"agree": 3, "disagree": 1}, "on_each_pair's_order": {"agree": 5, "disagree": 0, "too_close_to_tell": 1}, "mean_difference": -0.325, "mean_absolute_difference_as_percent_of_the_mean_size": 40.5, "mean_absolute_difference_in_changes_between_members_as_percent_of_their_mean_size": 32.3}, "RPBE against r²SCAN": {"on_each_member's_sign": {"agree": 4, "disagree": 0}, "on_each_pair's_order": {"agree": 5, "disagree": 0, "too_close_to_tell": 1}, "mean_difference": 0.035, "mean_absolute_difference_as_percent_of_the_mean_size": 13.7, "mean_absolute_difference_in_changes_between_members_as_percent_of_their_mean_size": 19.9}}}]}